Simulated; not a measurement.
{"formula": "BaAu2BiSb", "space_group": "P2_1/m", "property": "band gap", "method": {"name": "HSE06, without phonons or spin–orbit coupling, but for the values that name the coupling", "program": "dft", "known_error": "In our tests HSE06 closed several narrow gaps, of up to 0.3 eV, and an optical one of 0.75 eV. A zero can also be false where the real crystal has a lower symmetry."}, "structure": {"cell": {"a": 5.1, "b": 4.891, "c": 10.978, "beta": 91.66}, "sites": [["Ba", "2e", 0.2295, 0.25, 0.2524], ["Au", "2e", 0.2515, 0.25, 0.6172], ["Au", "2e", 0.83, 0.25, 0.0029], ["Bi", "2e", 0.3197, 0.25, 0.8746], ["Sb", "2e", 0.7476, 0.25, 0.5031]], "relaxed_in": "r²SCAN+rVV10", "starting_structure": "a calculated one, made by putting other elements into a structure from the Materials Project or the Crystallography Open Database and relaxing it with the learned potential PET-OMat"}, "values": {"band_gap_eV": 0.0, "band_gap_with_spin_orbit_eV": 0.0}, "ground_state": {"method": "r²SCAN+rVV10", "program": "dft", "energy_above_hull_meV_per_atom": 48, "band_gap_eV": 0.0, "band_gap_with_spin_orbit_eV": 0.0, "magnetic_order": "none"}, "notes_on_the_results": {"notes": ["When HSE06 is made self-consistent with spin–orbit coupling, there is still no gap.", "The remaining notes are on the crystal's structure and ground state.", "The crystal lies 48 meV per atom above another structure of this formula, one from OQMD in space group P2_1/m too but with its atoms arranged differently."]}, "run_times": {"this_property": ["HSE06 single point with band energies (10 atoms, 64 k-points, bands at 9 k-points): 5.7 min on 16 vCPUs (AMD EPYC).", "r²SCAN+SOC single point with band energies (10 atoms, 100 k-points, with a search for the band edges over many further k-points): 53 s on 16 vCPUs (Intel Xeon).", "HSE06+SOC single point with band energies (10 atoms, 64 k-points, bands at 4 k-points): 6.8 min on 32 vCPUs (Intel Xeon).", "r²SCAN single point (10 atoms, 40 k-points): 7 s on 4 vCPUs (Intel Xeon).", "r²SCAN single point (10 atoms, 360 k-points): 13 s on 16 vCPUs (Intel Xeon).", "r²SCAN single point with band energies (10 atoms, 168 k-points, bands at 252 k-points): 22 s on 16 vCPUs (Intel Xeon).", "Together these used 5.5 vCPU-hours."]}}